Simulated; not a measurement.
{"formula": "Ru2ZnSi2", "space_group": "P4/mbm", "property": "Bader charges", "method": {"name": "r²SCAN, with Bader's analysis of the density", "program": "our DFT code", "known_error": "In our tests on over 100 crystals, our DFT code's and VASP's mean charges of an element differed by 0.01 e in the median, and by about 0.3 e at most, in perchlorates, where our DFT code's match a calculation with all the electrons."}, "notes": ["A Bader charge is not an oxidation state: in a salt it's usually smaller, and in an alloy it also counts how the atoms share the space.", "Our own script averages the atoms' charges, and gives any maximum of the density on a bond between two like atoms of a non-metal or metalloid to those atoms.", "Electrons between the atoms, as in an electride, count as an atom's unless the density has a maximum there."], "values": {"mean_charges_e": {"Ru": -0.86, "Zn": 0.44, "Si": 0.64}, "mean_basin_volumes_Å3": {"Ru": 16.5, "Zn": 12.4, "Si": 11.2}}, "structure": {"cell": {"a": 6.855, "c": 2.882}, "sites": [["Ru", "4g", 0.1514, 0.6514, 0], ["Zn", "2a", 0, 0, 0], ["Si", "4h", 0.3566, 0.8566, 0.5]], "relaxed_in": "r²SCAN", "starting_structure": "a calculated one from the Alexandria database"}, "ground_state": {"method": "r²SCAN", "program": "our DFT code", "energy_above_hull_meV_per_atom": 109, "magnetic_order": "none"}, "run_times": {"this_property": ["Our DFT code, r²SCAN single point with Bader charges (10 atoms, 600 k-points): 53 s on 4 vCPUs (Intel Xeon)."]}}